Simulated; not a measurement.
{"subject": "In₂O₃ with Se on 6.25% of the In sites (1.9×10²¹ cm⁻³)", "series": ["Dopants on 6.25% of the In sites of In₂O₃ (1.9×10²¹ cm⁻³)", "Se on In in In₂O₃"], "host": {"name": "In₂O₃", "space_group": "Ia-3", "conventional_vectors_ang": {"a": [0.0, 0.0, -10.157], "b": [0.0, 10.157, 0.0], "c": [10.157, 0.0, 0.0]}, "about": "Its lattice was relaxed beforehand in our DFT code, with r²SCAN.", "conduction_edge_at": "Γ", "valence_edge_at": "0.19 of the way from Γ to H"}, "cell": {"about": "One neutral dopant in a periodic cell with the undoped lattice, so the dopants form an ordered array, all of them substitutional, with no pairs, clusters or compensating defects. It doesn't show whether so much can be dissolved, or how much of it would be active in a real sample. In particular, one neutral dopant can't form a negative DX centre by taking another's electron.", "formula": "In15O24Se", "nearest_dopants_apart_ang": 8.8, "vectors_ang": [[-5.078, 5.078, 5.078], [5.078, -5.078, 5.078], [5.078, 5.078, -5.078]]}, "structure": {"method": "r²SCAN in VASP 6.6.1 (our patched build), on a k-mesh of 3×3×3, through Γ, with our own optimiser. PBEsol first relaxed 12 starts with no symmetry in a cell of 80 atoms: the dopant on each of the 2 distinct sites, and on the best one or two, with its neighbours moved out or in, with a bond broken in either of two ways, and shaken. r²SCAN then relaxed the lowest few there, each with the symmetry that it nearly had, and the best once more with no symmetry and a bond stretched. That search was repeated in a cell of 40 atoms, where free electrons cost more, and its best form, if new, was tried too. The lowest, and up to five others that might be lower at this concentration, were then relaxed in this cell. A form with less symmetry is taken only if it's lower by about 0.03 eV. In r²SCAN, a dopant whose valence differs from the replaced atom's began with a moment, and unless one is given lost it, or was lower without it. A hybrid's own relaxation, which wasn't run, might trap a carrier that this leaves free.", "known_error": "The search can miss a lower form for a dopant with two or more spare electrons. ", "site": "In 24d, beside 6 O", "point_group": "1", "keeps_the_site's_symmetry": false, "dopant's_move_ang": 0.25, "bonds_ang": ["O 1.779", "O 1.797", "O 1.804", "O 2.414", "O 2.437", "O 2.681"], "the_replaced_atom's_bonds_ang": ["O 2.135", "O 2.135", "O 2.205", "O 2.205", "O 2.228", "O 2.228"], "atoms_near_the_dopant_ang": ["Se 0.000 0.000 0.000", "O 0.594 1.110 -1.258", "O -1.247 0.882 0.945", "O -1.243 -0.874 -0.972", "O 1.426 1.406 1.348", "O 1.446 -1.575 -1.169", "O 1.129 -1.573 1.854", "In -0.082 -2.314 -2.464", "In -0.091 2.145 2.662", "In 2.434 -0.169 -2.410", "In 2.421 2.466 -0.151", "In 2.379 -0.063 2.610", "In 2.371 -2.594 0.427", "In -2.697 -0.041 -2.486", "In -2.711 2.507 0.373", "In -0.201 2.826 -2.457", "In -2.691 -2.669 -0.198", "In -2.692 -0.125 2.681", "O -1.258 1.286 -3.451", "O 3.663 0.895 -0.998", "In -0.156 -2.973 2.646", "O -3.673 1.314 -1.098", "O 3.762 -1.012 1.193", "O -1.265 -1.426 3.641", "O 1.071 -1.032 -3.871", "O -1.247 3.591 1.658", "O -1.704 3.627 -1.105", "O -3.631 -1.537 1.330", "O 1.053 3.911 -1.012"], "other_forms": [{"energy_over_it_eV": 0.26, "site": "In 24d, beside 6 O", "point_group": "2", "keeps_the_site's_symmetry": true, "dopant's_move_ang": 0.15, "bonds_ang": ["O 1.805", "O 1.805", "O 2.229", "O 2.229", "O 2.388", "O 2.388"]}, {"energy_over_it_eV": 0.39, "site": "In 8b, beside 6 O", "point_group": "-3", "keeps_the_site's_symmetry": true, "dopant's_move_ang": 0.0, "bonds_ang": ["O 2.084", "O 2.084", "O 2.084", "O 2.084", "O 2.084", "O 2.084"]}], "notes": ["Another site or form lies close, and the other methods might prefer it."]}, "lattice_strain": {"method": "r²SCAN in VASP 6.6.1 (our patched build): the doped cell's stress, less the undoped cell's and corrected for the plane waves' cutoff and the forces left on its atoms, over the host's stiffness. This is the strain that would free the cell, to first order, averaged over the dopant's orientations. It includes the free carriers' own effect. The bands below are at the undoped lattice, and the gap's further change is the undoped host's under this strain, in r²SCAN.", "known_error": "Against measured lattices, for 17 dopants in Si, Ge, diamond, GaAs, GaSb and two oxides, the median error in the strain over the dopants' density was 0.25 Å³, or 9%, with every sign right, which passed our check. In those oxides, Nb's in SrTiO₃ was 1% too large, and Sn's in In₂O₃ 37% too small. It has no layered host.", "mean_linear_strain_percent": 0.394, "linear_strain_over_the_dopants'_density_ang3": 2.06, "gap's_further_change_eV": -0.067}, "bands": {"method": "Each method is a self-consistent run in VASP 6.6.1 (our patched build) on the structure above, with a Gaussian smearing of 0.08 eV and no spin–orbit coupling. Our own script unfolds its orbitals by projecting them on the host's Bloch states. A doped cell's band edge is where most of the weight of the host's edge state has gone, so the dopant's own states may lie in the gap beyond it. Where the dopant splits degenerate states, an edge or valley is the mean of those that fold onto one k-point of the cell. Changes are from the same cell with no dopant, and an edge's own shift is against the mean potential at the cores of the host's atoms beyond the dopant's neighbours. A share on an atom is that of the weight within all the atoms' spheres. Carriers count as free where over half of their orbital (or 35%, if that gives a whole number of them) lies on the host's few states nearest the edge, or nearly all on its nearest dozen, and the edge itself holds some. Two filled orbitals that share one such state evenly count as one. The plane waves reach 430 eV, with the PAW files In_d_GW, O_GW and Se_GW. The undoped host's Fermi surface for that many carriers comes from fine k-meshes of its primitive cell, in the same method, at 0 K, and gives the rigid bands' values. The unfolded band's shift and slope at one pair of k-points then give the values with the dopant, and those with the same carriers in a uniform background in its place. Those points lie away from the array's Bragg planes, on HSE06's surface for the nearest of 0.5, 1, 2 or 3 carriers in the cell. An ordered array also slows an orbital just by mixing in the host's states that it folds nearby, as a random alloy wouldn't. So the slope is divided by that which the same mixture of up to 14 of the nearest would have in the rigid bands. The Fermi level and the edges keep the array's repulsion between those states, except among nearly level ones, whose mean is taken. The optical mass is ne²/ε₀ωp², with ωp unscreened, so a measured plasma edge lies lower by about √ε∞. It has no enhancement by phonons. None of these functionals has the carriers' dynamical screening, which narrows a real doped crystal's gap, and only the hybrid has part of their exchange. The absorption edge is the lowest vertical transition that the carriers don't block, whether or not it's allowed, with no excitons or band tails. The band that holds no carriers is taken to shift as its edge does. Levels are from the doped cell's valence edge, and their ranges are over the k-points that were run. The dopant's own are the states with over a quarter of their weight on it, within the energies that were looked at.", "known_error": "The masses missed our check against measured plasma energies: for 10 pairs of host and dopant, HSE06's median error was 32%, and the meta-GGAs' 19 to 34%. In HSE06, Mo in In₂O₃ got no mass, and counts as a miss. P in Ge was within 1%, Sn in In₂O₃ about 10% too light, C in GaAs 45% too heavy, and Nb in SrTiO₃ 65% too light. Two labs' masses for Al in ZnO themselves differ by a factor of 1.8. The rise of the absorption edge, or of the Fermi level over the valence edge, missed our check: for 10 donors in oxides and GaN, HSE06's was always above the measured one, by a median of 0.24 eV, or 82%, and the meta-GGAs' by 0.23 to 0.29 eV. It had the right order in 39 of the 41 pairs of one lab's samples that differ by over 0.05 eV. The gap's narrowing by carriers missed our check: for Si in β-Ga₂O₃ and Zn in GaAs, HSE06 gave only about 12% of that inferred from measurements, and the meta-GGAs about 5%. Which of a dopant's carriers are bound, and its own levels, weren't checked against measurements, and one dopant in a cell can't be a mixture of charge states. Mo on 6.25% of In₂O₃'s In sites has no free electrons here in HSE06, though measured Mo-doped films have 2 to 5×10²⁰ cm⁻³. In our tests on F in ZnO and Al in Si, a cutoff of 620 eV with finer grids moved the meta-GGAs' change of gap, Fermi level and mass by at most 1%. For Al in 54 atoms of Si, a finer k-mesh moved HSE06's by 3%, 1% and under 1%. The array's shape matters. For 147 dopants in two shapes of cell, scaled to one concentration, r²SCAN's change of gap differed by a median of 0.012 eV (28% of it), and for one in ten by over 0.04 eV, or more than its own size. Between two shapes of cell, for 120 donors and acceptors in r²SCAN, the dopant's effect on the Fermi level differed by a median of 0.006 eV (2% of its depth), and for one in ten by over 0.04 eV (9%). Its effect on the mass differed by under 4% of the mass for nine in ten. ", "HSE06, a screened hybrid": {"k_mesh": "2×2×2, shifted off Γ", "spin": "It was run without spin.", "outcome": "Each dopant gives 1 free electron to the host's conduction band, or 1.9×10²¹ cm⁻³.", "undoped_gap_eV": 2.587, "gap_change_eV": 0.198, "conduction_edge": {"shift_eV": 0.141, "weight_kept_percent": 74, "on_the_dopant_percent": 5.4, "split_between": [{"shift_eV": -2.246, "weight_percent": 16}, {"shift_eV": 0.141, "weight_percent": 74}]}, "valence_edge": {"shift_eV": -0.057, "weight_kept_percent": 72, "on_the_dopant_percent": 0.4, "split_between": [{"shift_eV": -0.246, "weight_percent": 12}, {"shift_eV": 0.01, "weight_percent": 46}]}, "free_electrons": {"with_the_dopant": {"fermi_level_above_the_conduction_edge_eV": 1.4, "fermi_level_above_the_valence_edge_eV": 4.185, "absorption_edge's_rise_eV": 1.619, "optical_mass_in_electron_masses": 0.477, "unscreened_plasma_energy_eV": 2.35}, "undoped_in_a_uniform_background": {"gap_change_eV": -0.203, "fermi_level_above_the_conduction_edge_eV": 1.774, "absorption_edge's_rise_eV": 1.592, "optical_mass_in_electron_masses": 0.427, "unscreened_plasma_energy_eV": 2.48}, "undoped_with_rigid_bands": {"fermi_level_above_the_conduction_edge_eV": 1.708, "absorption_edge's_rise_eV": 1.73, "optical_mass_in_electron_masses": 0.44, "unscreened_plasma_energy_eV": 2.45, "states_at_the_fermi_level_per_eV_cm3": 2.3e+21}}, "band_at_the_fermi_surface": {"slope_over_the_undoped_band's": 0.92, "with_only_the_seven_nearest_put_down_to_the_array": 0.92, "with_the_array's_own_slowing": 0.87, "weight_kept_percent": 85, "on_the_dopant_percent": 3.2, "mostly_in_its_shell": "p", "on_the_replaced_atom_when_undoped_percent": 3.2}, "impurity_bands_in_the_gap": [{"mean_eV": 0.08, "range_eV": [0.05, 0.12], "filled_percent": 100, "on_the_dopant_percent": 0, "on_its_neighbours_percent": 31, "can_hold_electrons": 2}, {"mean_eV": 0.65, "range_eV": [0.4, 0.69], "filled_percent": 100, "on_the_dopant_percent": 18, "on_its_neighbours_percent": 64, "can_hold_electrons": 2}], "energies_looked_at_eV": [-1.1, 6.3]}, "r²SCAN, a meta-GGA": {"k_mesh": "5×5×5, through Γ", "spin": "It was run without spin.", "outcome": "Each dopant gives 1 free electron to the host's conduction band, or 1.9×10²¹ cm⁻³.", "undoped_gap_eV": 1.647, "gap_change_eV": 0.412, "conduction_edge": {"shift_eV": 0.356, "weight_kept_percent": 66, "on_the_dopant_percent": 6.2, "split_between": [{"shift_eV": -1.401, "weight_percent": 20}, {"shift_eV": 0.356, "weight_percent": 66}]}, "valence_edge": {"shift_eV": -0.056, "weight_kept_percent": 73, "on_the_dopant_percent": 0.4, "split_between": [{"shift_eV": -0.233, "weight_percent": 11}, {"shift_eV": 0.002, "weight_percent": 46}]}, "free_electrons": {"with_the_dopant": {"fermi_level_above_the_conduction_edge_eV": 1.275, "fermi_level_above_the_valence_edge_eV": 3.333, "absorption_edge's_rise_eV": 1.708, "optical_mass_in_electron_masses": 0.523, "unscreened_plasma_energy_eV": 2.24}, "undoped_in_a_uniform_background": {"gap_change_eV": -0.041, "fermi_level_above_the_conduction_edge_eV": 1.702, "absorption_edge's_rise_eV": 1.682, "optical_mass_in_electron_masses": 0.462, "unscreened_plasma_energy_eV": 2.39}, "undoped_with_rigid_bands": {"fermi_level_above_the_conduction_edge_eV": 1.691, "absorption_edge's_rise_eV": 1.713, "optical_mass_in_electron_masses": 0.462, "unscreened_plasma_energy_eV": 2.39, "states_at_the_fermi_level_per_eV_cm3": 2.4e+21}, "rigid_bands'_change_with_spin_orbit_coupling": {"fermi_level's_depth_eV": -0.002, "optical_mass_percent": 0}}, "band_at_the_fermi_surface": {"slope_over_the_undoped_band's": 0.88, "with_only_the_seven_nearest_put_down_to_the_array": 0.88, "with_the_array's_own_slowing": 0.84, "weight_kept_percent": 84, "on_the_dopant_percent": 3.1, "mostly_in_its_shell": "p", "on_the_replaced_atom_when_undoped_percent": 3.4}, "impurity_bands_in_the_gap": [{"mean_eV": 0.08, "range_eV": [0.03, 0.14], "filled_percent": 100, "on_the_dopant_percent": 0, "on_its_neighbours_percent": 32, "can_hold_electrons": 2}, {"mean_eV": 0.59, "range_eV": [0.3, 0.65], "filled_percent": 100, "on_the_dopant_percent": 15, "on_its_neighbours_percent": 65, "can_hold_electrons": 2}], "energies_looked_at_eV": [-1.1, 5.6]}, "TASK, a meta-GGA made for band gaps": {"k_mesh": "5×5×5, through Γ", "spin": "It was run without spin.", "outcome": "Each dopant gives 1 free electron to the host's conduction band, or 1.9×10²¹ cm⁻³.", "undoped_gap_eV": 2.665, "gap_change_eV": 0.23, "conduction_edge": {"shift_eV": 0.184, "weight_kept_percent": 76, "on_the_dopant_percent": 4.5, "split_between": [{"shift_eV": -2.269, "weight_percent": 13}, {"shift_eV": 0.184, "weight_percent": 76}]}, "valence_edge": {"shift_eV": -0.046, "weight_kept_percent": 73, "on_the_dopant_percent": 0.3, "split_between": [{"shift_eV": -0.236, "weight_percent": 13}, {"shift_eV": 0.025, "weight_percent": 43}, {"shift_eV": 0.066, "weight_percent": 8}]}, "free_electrons": {"with_the_dopant": {"fermi_level_above_the_conduction_edge_eV": 1.279, "fermi_level_above_the_valence_edge_eV": 4.174, "absorption_edge's_rise_eV": 1.534, "optical_mass_in_electron_masses": 0.526, "unscreened_plasma_energy_eV": 2.24}, "undoped_in_a_uniform_background": {"gap_change_eV": -0.098, "fermi_level_above_the_conduction_edge_eV": 1.611, "absorption_edge's_rise_eV": 1.538, "optical_mass_in_electron_masses": 0.458, "unscreened_plasma_energy_eV": 2.4}, "undoped_with_rigid_bands": {"fermi_level_above_the_conduction_edge_eV": 1.593, "absorption_edge's_rise_eV": 1.618, "optical_mass_in_electron_masses": 0.46, "unscreened_plasma_energy_eV": 2.39, "states_at_the_fermi_level_per_eV_cm3": 2.4e+21}}, "band_at_the_fermi_surface": {"slope_over_the_undoped_band's": 0.87, "with_only_the_seven_nearest_put_down_to_the_array": 0.87, "with_the_array's_own_slowing": 0.83, "weight_kept_percent": 83, "on_the_dopant_percent": 4.2, "mostly_in_its_shell": "p", "on_the_replaced_atom_when_undoped_percent": 3.3}, "impurity_bands_in_the_gap": [{"mean_eV": 0.09, "range_eV": [0.05, 0.15], "filled_percent": 100, "on_the_dopant_percent": 0, "on_its_neighbours_percent": 33, "can_hold_electrons": 2}, {"mean_eV": 0.65, "range_eV": [0.44, 0.7], "filled_percent": 100, "on_the_dopant_percent": 15, "on_its_neighbours_percent": 67, "can_hold_electrons": 2}], "dopant's_own_levels": [{"shell": "p", "lies": "in the conduction band", "mean_eV": 5.91, "range_eV": [5.29, 6.73], "filled_percent": 0, "on_the_dopant_percent": 31}], "energies_looked_at_eV": [-1.0, 6.4]}, "LAK, a meta-GGA made for gaps and bonding": {"k_mesh": "5×5×5, through Γ", "spin": "It was run without spin.", "outcome": "Each dopant gives 1 free electron to the host's conduction band, or 1.9×10²¹ cm⁻³.", "undoped_gap_eV": 1.915, "gap_change_eV": 0.376, "conduction_edge": {"shift_eV": 0.33, "weight_kept_percent": 69, "on_the_dopant_percent": 6.0, "split_between": [{"shift_eV": -1.57, "weight_percent": 19}, {"shift_eV": 0.33, "weight_percent": 69}]}, "valence_edge": {"shift_eV": -0.045, "weight_kept_percent": 73, "on_the_dopant_percent": 0.3, "split_between": [{"shift_eV": -0.222, "weight_percent": 12}, {"shift_eV": 0.016, "weight_percent": 46}]}, "free_electrons": {"with_the_dopant": {"fermi_level_above_the_conduction_edge_eV": 1.264, "fermi_level_above_the_valence_edge_eV": 3.555, "absorption_edge's_rise_eV": 1.659, "optical_mass_in_electron_masses": 0.526, "unscreened_plasma_energy_eV": 2.24}, "undoped_in_a_uniform_background": {"gap_change_eV": -0.014, "fermi_level_above_the_conduction_edge_eV": 1.66, "absorption_edge's_rise_eV": 1.665, "optical_mass_in_electron_masses": 0.461, "unscreened_plasma_energy_eV": 2.39}, "undoped_with_rigid_bands": {"fermi_level_above_the_conduction_edge_eV": 1.654, "absorption_edge's_rise_eV": 1.674, "optical_mass_in_electron_masses": 0.462, "unscreened_plasma_energy_eV": 2.39, "states_at_the_fermi_level_per_eV_cm3": 2.4e+21}}, "band_at_the_fermi_surface": {"slope_over_the_undoped_band's": 0.88, "with_only_the_seven_nearest_put_down_to_the_array": 0.88, "with_the_array's_own_slowing": 0.83, "weight_kept_percent": 83, "on_the_dopant_percent": 3.5, "mostly_in_its_shell": "p", "on_the_replaced_atom_when_undoped_percent": 3.4}, "impurity_bands_in_the_gap": [{"mean_eV": 0.08, "range_eV": [0.04, 0.14], "filled_percent": 100, "on_the_dopant_percent": 0, "on_its_neighbours_percent": 34, "can_hold_electrons": 2}, {"mean_eV": 0.65, "range_eV": [0.39, 0.71], "filled_percent": 100, "on_the_dopant_percent": 15, "on_its_neighbours_percent": 66, "can_hold_electrons": 2}], "energies_looked_at_eV": [-1.1, 5.8]}, "agreement": "The methods agree on the number of free carriers. At the undoped lattice the gap widens in HSE06, r²SCAN, TASK and LAK. Against the rigid bands', the optical mass rises in HSE06, r²SCAN, TASK and LAK."}, "repeat_in_a_second_code": {"method": "This case was drawn to be run in PBEsol in both VASP and Quantum ESPRESSO 7.5 (PseudoDojo's norm-conserving potentials, at 90 Ry), on the same structure and k-points. That tests the programs and potentials, and not the functional or our unfolding, since both take VASP's weights. Nor are these strains predictions, as the atoms aren't at rest in PBEsol.", "conduction_band's_slope_over_the_undoped_one's": {"VASP": 0.893, "Quantum ESPRESSO": 0.894, "difference_percent": 0}, "linear_strain_over_the_dopants'_density_ang3": {"VASP": 2.01, "Quantum ESPRESSO": 1.87, "difference_percent": -7}}, "run_times": ["PBEsol bands of the doped cell in Quantum ESPRESSO (40 atoms): 398 s on 32 vCPUs (Intel Xeon).", "PBEsol bands of the undoped cell in Quantum ESPRESSO (40 atoms): 189 s on 32 vCPUs (Intel Xeon)."]}